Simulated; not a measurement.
{"material": "amorphous SiO₂/largely crystalline HfO₂ with an oxide layer of 75% Ge and 25% Ti", "family": "dipole layers between amorphous silica and largely crystalline hafnia", "design": {"dopant": "Ge", "codopant": "Ti", "share": 25}, "added_cations_1e14_per_cm2": {"Ge": 5.44, "Ti": 1.81}, "method": "Learned potentials made this structure. NEP89 quenched the two films, and PET-MAD relaxed them, and then, with every mass set to 25 u, melted the middle of the stack at 5000 K, held it at 3200 K for 4.5 ps, cooled it to 1400 K in 9 ps and then to 100 K, and relaxed it. r²SCAN at 500 eV (PAW, Γ point, dipole correction) then relaxed it for up to 12 steps, towards 0.12 eV/Å. Atoms tagged 0 stayed where the potentials put them, and those tagged 2 moved as one body. The undoped stacks' and crystalline oxides' values were calculated beforehand in the DFT code, with the same PAW files. A threshold shift is the vacuum step of a blank, which is the same stack with a layer of HfO₂, less this stack's.", "check_against_measurements": "This method missed its check: for six elements, differences between mean shifts were 0.32 V off, where 0.25 was allowed and predicting no change gives 0.44. That supports a large change's direction, and not its size. The other quantities are unchecked. No measured shift was compared for Ge. Measured with Ti alone, in other stacks: about +0.25 V for 1 nm of its oxide (Maeng et al., Applied Physics Letters 96, 082905, 2010).", "limits": "There is no silicon channel, gate metal or fixed charge, and the layer was put at the interface by hand. The potentials have no explicit long-range electrostatics. PET-MAD's energies favour large dipoles more than r²SCAN's do, so it probably exaggerates differences between layers. The slab's free faces can set its gap. The melt's height is fixed by an assumed volume for each oxide, which the added thickness mostly repeats.", "note": "This is one small glass. Its step scatters from glass to glass by 0.6 to 1.2 V, depending on the layer, so only the mean of many is a prediction. A state's shares are as the DFT code divides it among the atoms, and another division would give other shares.", "zero_of_the_shifts": "The blank only adds HfO₂ to HfO₂, which should shift nothing, yet its vacuum step lies 0.26 ± 0.05 V from that of the stack with no layer, for an unknown cause. So the zero of these shifts is unsure by about that much, and those from the blank were mostly more negative than the measured ones. This layer's mean shift is negative from the blank and positive from the stack with no layer, so the calculation doesn't show which way it moves a threshold.", "threshold_shift_of_all_cells_V": {"mean": -0.03, "standard_error": 0.064, "cells": 124, "mean_from_the_stack_with_no_layer": 0.237}, "r2SCAN": {"vacuum_step_hafnia_less_silica_eV": -0.756, "slab_gap_eV": 2.793, "highest_filled_state_shares": {"Si": 0.0, "O": 0.94, "Hf": 0.06, "Ti": 0.0, "Ge": 0.0}, "lowest_empty_state_shares": {"Si": 0.01, "O": 0.23, "Hf": 0.03, "Ti": 0.71, "Ge": 0.02}, "threshold_shift_V": -0.404, "largest_force_left_eV_per_angstrom": 0.075, "dopants": {"Ge": {"effective_coordination_number": 4.1, "oxygen_bond_angstrom": 1.763, "share_of_its_oxygens_on_Si": 0.41, "share_of_its_oxygens_on_Hf": 0.5}, "Ti": {"effective_coordination_number": 4.22, "oxygen_bond_angstrom": 1.84, "share_of_its_oxygens_on_Si": 0.56, "share_of_its_oxygens_on_Hf": 0.33}}, "Si_O_Si_bridges": 38, "oxygens_on_one_Si": 20, "O_O_bonds": 0}, "structure_from_the_learned_potentials": {"cell_angstrom": [10.5, 10.5, 30.0], "elements": "Si Si O O Si O Si O Si Si O O O O O O Si O O Si O O Si O O O O O Si O O O O Si O O Si Si O O Si O Si Si O O Si Si O O O O O O Si O O O O O O O Si O O Si O Si Si O O Si O O O O O O Hf O Hf O O O Hf O O O O O O O Hf O O Hf O O O Hf O Hf Hf Hf Hf O Hf O Hf Hf O Hf O O O O O Hf O O Hf Hf O O Hf Hf O O O O O O O O O Hf Hf O O O Hf O Hf Hf Ti O O O O O O Ge Ge Ge O Ti O O O Ge O O O Ge O O Ge O", "tags": "010100001110000111011110010011111110011000011100010101100011100111101110222111122111211111221222111121221221211221212112212121111211122211211112111111111111111111111111", "positions_angstrom": [[4.026, 0.804, 6.466], [9.178, 3.917, 11.13], [7.85, 9.579, 5.62], [7.511, 6.971, 10.392], [6.425, 9.243, 6.377], [7.815, 1.216, 8.833], [9.622, 6.257, 6.295], [5.628, 2.714, 9.113], [4.083, 0.108, 12.561], [2.672, 2.518, 11.221], [7.757, 4.904, 19.147], [0.784, 2.546, 5.775], [5.471, 4.987, 5.826], [0.204, 5.222, 5.594], [9.85, 6.064, 7.913], [5.23, 7.681, 9.455], [7.007, 2.203, 9.83], [1.892, 9.476, 9.304], [6.724, 6.075, 7.887], [6.3, 6.474, 9.393], [10.315, 4.59, 10.143], [3.56, 3.648, 10.504], [1.376, 2.817, 13.841], [9.876, 7.841, 5.948], [8.093, 5.905, 5.785], [3.312, 9.487, 13.426], [2.8, 4.302, 5.714], [1.184, 4.244, 7.787], [8.053, 3.341, 19.112], [6.716, 1.32, 11.158], [1.523, 6.534, 9.034], [2.031, 1.65, 9.988], [9.541, 8.188, 18.291], [4.696, 4.009, 9.408], [5.597, 5.173, 10.054], [3.598, 0.368, 7.999], [8.024, 10.09, 8.743], [1.65, 7.955, 9.859], [8.18, 3.711, 14.898], [4.524, 2.376, 6.31], [1.084, 0.961, 6.078], [5.212, 10.276, 5.993], [9.383, 9.387, 6.189], [7.908, 8.313, 11.203], [8.74, 4.919, 12.343], [3.415, 1.53, 12.244], [1.238, 4.073, 6.175], [2.177, 0.593, 8.788], [4.113, 4.438, 7.966], [5.511, 0.453, 13.285], [6.049, 7.687, 5.979], [2.84, 7.624, 10.899], [2.629, 0.649, 5.597], [8.401, 9.461, 10.165], [6.82, 0.244, 12.366], [6.734, 9.429, 7.979], [9.28, 9.691, 7.794], [1.032, 0.646, 7.666], [7.903, 3.51, 10.197], [1.649, 3.226, 12.282], [4.464, 4.578, 13.823], [10.432, 10.447, 5.496], [4.257, 4.004, 6.409], [8.237, 0.489, 13.132], [6.757, 6.19, 14.246], [0.022, 8.537, 12.204], [0.309, 7.902, 10.761], [0.467, 5.274, 8.807], [5.478, 1.076, 16.261], [4.323, 9.97, 11.095], [0.13, 10.155, 11.963], [6.55, 6.152, 6.292], [5.497, 9.871, 23.692], [7.962, 8.452, 22.349], [2.947, 9.994, 23.805], [1.942, 8.136, 18.3], [0.559, 3.923, 14.635], [0.219, 1.32, 21.743], [9.811, 3.911, 16.18], [10.47, 10.022, 23.848], [9.798, 1.448, 23.495], [4.259, 8.244, 17.52], [9.502, 2.946, 19.706], [3.905, 7.062, 15.001], [9.565, 4.785, 23.362], [6.642, 6.784, 20.368], [9.524, 1.761, 15.864], [4.685, 6.214, 18.792], [2.003, 9.609, 15.725], [0.241, 4.682, 21.676], [3.058, 6.652, 23.733], [7.986, 4.6, 22.178], [3.087, 9.95, 17.747], [0.562, 3.111, 23.642], [8.431, 6.477, 23.823], [6.718, 10.056, 22.122], [10.049, 5.417, 17.636], [2.171, 5.245, 18.667], [4.415, 3.391, 19.466], [0.366, 4.724, 19.435], [5.526, 1.395, 21.886], [5.43, 8.175, 19.326], [4.202, 8.334, 23.243], [1.891, 3.107, 22.116], [10.119, 7.232, 16.5], [2.714, 8.361, 21.829], [1.603, 10.057, 22.199], [8.825, 0.418, 17.878], [4.253, 1.148, 23.496], [0.256, 1.225, 19.498], [9.538, 10.035, 20.023], [9.624, 8.127, 23.4], [0.371, 6.537, 23.704], [5.298, 8.556, 21.522], [2.792, 4.899, 21.888], [0.986, 0.268, 17.793], [5.779, 1.838, 24.504], [3.102, 6.62, 17.354], [0.981, 8.056, 13.414], [8.649, 3.057, 24.204], [6.928, 6.426, 22.305], [5.196, 1.378, 19.594], [8.037, 0.967, 22.774], [4.294, 0.056, 16.209], [4.321, 5.035, 23.397], [5.82, 4.906, 19.779], [8.125, 3.056, 17.481], [6.882, 10.313, 20.076], [0.24, 8.392, 21.813], [3.478, 3.112, 23.566], [4.368, 9.966, 19.394], [0.7, 6.582, 20.215], [0.55, 1.341, 13.899], [5.55, 6.864, 23.68], [2.732, 1.243, 21.974], [1.685, 6.561, 22.135], [0.251, 0.137, 15.947], [6.973, 8.594, 18.175], [6.01, 4.39, 24.184], [1.57, 2.948, 20.007], [2.754, 3.317, 18.212], [5.438, 4.945, 21.732], [0.496, 8.478, 19.626], [6.839, 2.905, 23.264], [2.427, 8.308, 14.53], [8.967, 8.08, 12.407], [6.811, 2.728, 19.918], [0.759, 3.093, 17.633], [5.208, 2.599, 15.773], [6.135, 1.28, 17.782], [6.927, 0.701, 15.564], [7.98, 1.444, 16.727], [8.191, 9.587, 18.909], [9.809, 1.021, 12.623], [9.699, 2.465, 11.691], [4.512, 8.154, 11.054], [6.682, 9.147, 11.907], [3.449, 4.517, 16.594], [1.558, 10.212, 20.147], [3.967, 3.614, 15.17], [2.706, 2.491, 14.712], [9.331, 5.974, 15.153], [9.749, 9.044, 15.698], [5.041, 6.248, 13.904], [1.533, 6.998, 15.985], [4.979, 7.018, 12.376], [8.179, 5.186, 14.018], [3.425, 1.438, 18.292]]}, "structure_after_r2SCAN": {"cell_angstrom": [10.5, 10.5, 30.0], "elements": "Si Si O O Si O Si O Si Si O O O O O O Si O O Si O O Si O O O O O Si O O O O Si O O Si Si O O Si O Si Si O O Si Si O O O O O O Si O O O O O O O Si O O Si O Si Si O O Si O O O O O O Hf O Hf O O O Hf O O O O O O O Hf O O Hf O O O Hf O Hf Hf Hf Hf O Hf O Hf Hf O Hf O O O O O Hf O O Hf Hf O O Hf Hf O O O O O O O O O Hf Hf O O O Hf O Hf Hf Ti O O O O O O Ge Ge Ge O Ti O O O Ge O O O Ge O O Ge O", "tags": "010100001110000111011110010011111110011000011100010101100011100111101110222111122111211111221222111121221221211221212112212121111211122211211112111111111111111111111111", "positions_angstrom": [[4.026, 0.804, 6.466], [9.14, 3.973, 11.088], [7.85, 9.579, 5.62], [7.443, 7.032, 10.372], [6.425, 9.243, 6.377], [7.815, 1.216, 8.833], [9.622, 6.257, 6.295], [5.628, 2.714, 9.113], [4.07, 0.186, 12.493], [2.651, 2.564, 11.184], [7.682, 5.152, 18.999], [0.784, 2.546, 5.775], [5.471, 4.987, 5.826], [0.204, 5.222, 5.594], [9.85, 6.064, 7.913], [5.152, 7.685, 9.385], [7.018, 2.226, 9.812], [1.895, 9.48, 9.295], [6.724, 6.075, 7.887], [6.252, 6.5, 9.374], [10.312, 4.614, 10.135], [3.546, 3.68, 10.47], [1.325, 2.955, 13.76], [9.876, 7.841, 5.948], [8.093, 5.905, 5.785], [3.267, 9.56, 13.308], [2.8, 4.302, 5.714], [1.184, 4.244, 7.787], [7.993, 3.592, 18.98], [6.734, 1.391, 11.167], [1.518, 6.538, 9.04], [2.022, 1.662, 9.973], [9.496, 8.424, 18.171], [4.705, 4.015, 9.401], [5.587, 5.19, 10.049], [3.598, 0.368, 7.999], [8.024, 10.09, 8.743], [1.62, 7.966, 9.852], [8.12, 3.902, 14.822], [4.524, 2.376, 6.31], [1.084, 0.961, 6.078], [5.212, 10.276, 5.993], [9.383, 9.387, 6.189], [7.854, 8.356, 11.196], [8.684, 5.007, 12.262], [3.403, 1.619, 12.237], [1.238, 4.073, 6.175], [2.177, 0.593, 8.788], [4.113, 4.438, 7.966], [5.482, 0.505, 13.252], [6.049, 7.687, 5.979], [2.786, 7.663, 10.928], [2.629, 0.649, 5.597], [8.393, 9.485, 10.167], [6.812, 0.309, 12.367], [6.734, 9.429, 7.979], [9.28, 9.691, 7.794], [1.032, 0.646, 7.666], [7.898, 3.554, 10.125], [1.611, 3.303, 12.195], [4.372, 4.775, 13.703], [10.432, 10.447, 5.496], [4.257, 4.004, 6.409], [8.228, 0.54, 13.133], [6.71, 6.354, 14.195], [-0.036, 8.594, 12.154], [0.258, 7.95, 10.716], [0.467, 5.274, 8.807], [5.453, 1.292, 16.12], [4.315, 10.078, 11.012], [0.074, 10.214, 11.918], [6.55, 6.152, 6.292], [5.429, 10.135, 23.57], [7.895, 8.716, 22.227], [2.88, 10.259, 23.683], [1.913, 8.383, 18.196], [0.479, 4.077, 14.491], [0.146, 1.587, 21.615], [9.775, 4.116, 16.077], [10.402, 10.286, 23.726], [9.731, 1.712, 23.373], [4.225, 8.479, 17.39], [9.446, 3.207, 19.567], [3.864, 7.236, 14.915], [9.498, 5.049, 23.24], [6.59, 7.035, 20.242], [9.498, 1.973, 15.757], [4.611, 6.471, 18.71], [1.963, 9.799, 15.609], [0.176, 4.942, 21.552], [2.991, 6.916, 23.61], [7.919, 4.864, 22.056], [3.052, 10.188, 17.617], [0.494, 3.375, 23.519], [8.364, 6.742, 23.701], [6.651, 10.32, 22.0], [9.987, 5.645, 17.516], [2.109, 5.478, 18.538], [4.362, 3.637, 19.343], [0.309, 4.983, 19.32], [5.459, 1.66, 21.764], [5.393, 8.432, 19.203], [4.134, 8.598, 23.121], [1.824, 3.371, 21.994], [10.05, 7.437, 16.379], [2.647, 8.625, 21.707], [1.536, 10.322, 22.076], [8.78, 0.676, 17.79], [4.186, 1.412, 23.374], [0.185, 1.467, 19.379], [9.487, 10.27, 19.913], [9.556, 8.391, 23.278], [0.304, 6.802, 23.582], [5.235, 8.817, 21.399], [2.724, 5.163, 21.766], [0.955, 0.502, 17.679], [5.712, 2.102, 24.382], [3.068, 6.851, 17.267], [0.923, 8.136, 13.362], [8.582, 3.322, 24.082], [6.86, 6.69, 22.183], [5.139, 1.629, 19.457], [7.97, 1.232, 22.652], [4.252, 0.29, 16.079], [4.254, 5.299, 23.275], [5.757, 5.158, 19.656], [8.078, 3.292, 17.355], [6.828, 10.544, 19.943], [0.175, 8.633, 21.693], [3.41, 3.376, 23.444], [4.323, 10.214, 19.263], [0.662, 6.834, 20.077], [0.536, 1.457, 13.827], [5.482, 7.128, 23.557], [2.664, 1.507, 21.852], [1.617, 6.826, 22.012], [0.217, 0.337, 15.844], [6.927, 8.842, 18.034], [5.942, 4.655, 24.061], [1.508, 3.194, 19.878], [2.694, 3.545, 18.103], [5.38, 5.197, 21.608], [0.455, 8.727, 19.502], [6.771, 3.169, 23.142], [2.362, 8.446, 14.461], [8.923, 8.107, 12.384], [6.765, 2.96, 19.788], [0.712, 3.322, 17.496], [5.207, 2.799, 15.568], [6.081, 1.529, 17.646], [6.91, 0.894, 15.463], [7.947, 1.678, 16.609], [8.145, 9.825, 18.79], [9.776, 1.09, 12.583], [9.656, 2.521, 11.646], [4.452, 8.245, 10.97], [6.658, 9.224, 11.892], [3.447, 4.721, 16.494], [1.494, 10.47, 20.033], [3.922, 3.808, 15.064], [2.642, 2.685, 14.664], [9.298, 6.183, 15.01], [9.706, 9.258, 15.581], [4.999, 6.421, 13.825], [1.476, 7.194, 15.91], [5.008, 7.144, 12.276], [8.132, 5.358, 13.922], [3.383, 1.68, 18.155]]}, "run_times": ["melt and quench of 2 cells with the learned potential PET-MAD, 64 runs (168 atoms): 2,478 to 6,967 s each on 4 vCPUs (AMD EPYC, Intel Xeon).", "r²SCAN relaxation, 127 runs (168 atoms): 91 to 1,007 s each on 16 vCPUs (AMD EPYC, Intel Xeon).", "HSE06 single point, 4 runs (168 atoms): 656 to 1,028 s each on 16 vCPUs (AMD EPYC, Intel Xeon)."]}